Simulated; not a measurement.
{"material": "amorphous As₁₆Se₈₄", "family": "selector and phase-change alloys", "design": {"base": "Se", "second": "As", "second_percent": 16, "third": null, "third_percent": 0, "fourth": null, "fourth_percent": 0}, "nominal_atomic_percent": {"As": 16.0, "Se": 84.0}, "method": "One cell of this glass, which learned potentials quenched from the melt and DFT then relaxed. One cell's values scatter about the glass's. The melts were cooled under a load, which was chosen to bring six trial glasses near their measured densities. So fast a quench leaves more disorder than a real glass has, and the composition may really crystallise or unmix. VASP then calculated the cells in r²SCAN+rVV10 at one k-point, without spin. A cell counts as relaxed if no force is over 0.15 eV/Å. A learned potential proposes how the ions follow a strain or a field, and directions in which it slides are pinned. That can leave one cell's modulus a fifth too high. The moduli are Voigt's averages, an upper bound. Neighbours are counted within 0.4 Å of the sum of their covalent radii but not across four-membered rings, and their means are over the atoms. The mean bond length averages each kind of bond's median. The formation energy is from the elements' crystals and molecules, whose runs had their own cutoff and k-meshes, with no correction. The electrons' responses are plain r²SCAN's. The spectrum is of independent electrons on a finer mesh, with the empty bands raised by HSE06's shift. Tauc's line is fitted where α is 100,000 to 400,000 per cm. The index is at 1550 nm, from that spectrum alone. The index leaves out the defects' absorption, below the Tauc gap or under 0.25 eV in r²SCAN. A nearly gapless cell's index can be a fifth from the others'.", "check_against_measurements": {"summary": "Against measurements on chalcogenide films and glasses, this method's mean error, and its root-mean-square error in a change, were: density 3% low and 4% (32 cases, and 1 with no value); Young's modulus 14% low and 20% (32 cases); index 7% high and 11% (18 cases); dielectric constant κ 4% high and 24% (8 cases, and 2 with no value); Tauc gap 22% low and 29% (27 cases). Over amorphous materials of all sorts, they were 1% high and 2% for 50 bond lengths, and 1% high and 13% for 53 coordination numbers. Between like materials the Tauc gap did no better than predicting no change. There were too few cases to judge dielectric constant κ. No formation energy or thermal conductivity was compared.", "properties": {"density": {"bar": "met", "least_change_taken_as_resolved": "10%"}, "Young's modulus": {"bar": "missed, with an error in a change of 20%, against a bar of 13% and 44% for predicting no change", "least_change_taken_as_resolved": "22%"}, "refractive index": {"bar": "missed, with an error in a change of 11%, against a bar of 3.5% and 22% for predicting no change", "least_change_taken_as_resolved": "13%"}, "mean bond length": {"bar": "missed, with an error in a change of 2.7% among films, against a bar of 2% and 22% for predicting no change", "least_change_taken_as_resolved": "4%"}, "mean coordination number": {"bar": "missed, with an error in a change of 13% (15% among films), against a bar of 10% and 69% for predicting no change", "least_change_taken_as_resolved": "17%"}}, "failed": {"Tauc gap, between like materials": "an error in a change of 29%, against a bar of 9% and 24% for predicting no change"}}, "atoms_in_the_cell": {"As": 16, "Se": 84}, "density_g_per_cm3": 4.271, "youngs_modulus_gpa": 13.628, "mean_coordination": 2.16, "mean_bond_length_angstrom": 2.385, "formation_energy_ev_per_atom": 0.042, "bulk_modulus_gpa": 11.008, "shear_modulus_gpa": 5.267, "failures": [], "structure_from_the_learned_potential": {"cubic_cell_side_angstrom": 14.57, "positions_angstrom": {"As": [[1.08, 3.544, 14.363], [8.851, 4.516, 0.52], [4.66, 9.838, 14.073], [12.589, 10.903, 5.843], [5.897, 5.943, 7.239], [10.153, 7.916, 11.12], [11.997, 7.559, 13.902], [13.389, 11.887, 10.662], [6.136, 14.07, 10.863], [7.028, 13.303, 5.957], [11.973, 3.504, 8.135], [3.47, 1.844, 8.921], [4.812, 3.986, 13.021], [1.314, 2.161, 3.33], [2.199, 10.869, 11.723], [3.548, 4.437, 4.745]], "Se": [[6.341, 12.144, 1.326], [4.824, 4.781, 10.738], [4.349, 7.186, 3.154], [14.115, 0.127, 12.803], [14.412, 5.391, 5.588], [6.959, 12.513, 12.562], [2.698, 3.899, 7.867], [3.421, 2.057, 4.524], [6.112, 10.372, 12.138], [13.016, 12.792, 7.276], [10.911, 11.987, 4.476], [2.308, 1.918, 1.125], [12.067, 7.926, 4.356], [6.474, 3.451, 9.699], [11.541, 0.216, 9.866], [6.622, 6.718, 3.018], [3.489, 11.888, 3.514], [11.136, 9.525, 7.166], [0.135, 1.59, 7.02], [12.146, 2.765, 2.329], [7.884, 0.243, 7.634], [2.643, 7.064, 9.596], [1.041, 14.4, 3.983], [9.625, 2.33, 14.493], [11.716, 0.633, 12.241], [5.905, 4.472, 5.297], [12.64, 4.764, 1.227], [7.683, 1.641, 13.341], [5.58, 10.904, 3.236], [12.75, 6.733, 6.353], [8.218, 7.403, 12.473], [4.124, 12.955, 10.106], [8.963, 1.036, 3.797], [5.459, 7.548, 14.248], [6.78, 0.467, 4.27], [12.597, 9.946, 2.062], [2.087, 10.595, 2.099], [8.333, 5.063, 12.748], [3.549, 5.105, 2.405], [7.937, 13.347, 9.474], [10.478, 10.909, 8.999], [11.849, 5.548, 9.362], [2.321, 1.869, 11.027], [2.733, 5.126, 13.491], [4.664, 13.595, 6.325], [14.011, 2.676, 9.045], [6.676, 3.893, 1.446], [9.296, 3.228, 4.795], [14.555, 11.53, 8.545], [10.529, 13.47, 13.119], [8.279, 5.775, 7.336], [9.824, 7.429, 3.849], [1.117, 8.891, 6.641], [4.837, 11.026, 8.979], [11.921, 14.073, 4.06], [8.489, 12.782, 1.838], [1.856, 0.306, 7.871], [1.269, 12.177, 0.601], [13.79, 13.748, 2.658], [1.855, 6.911, 5.851], [9.571, 11.121, 0.431], [12.259, 4.778, 11.594], [11.61, 3.16, 4.618], [0.384, 5.083, 1.532], [4.011, 1.719, 12.653], [0.275, 13.807, 10.797], [7.309, 7.917, 1.056], [8.404, 4.77, 9.515], [10.345, 2.166, 9.429], [1.004, 8.584, 9.082], [13.786, 8.558, 0.599], [11.25, 9.471, 12.596], [6.322, 1.655, 0.659], [2.784, 8.873, 12.943], [8.827, 9.546, 9.902], [5.658, 8.269, 6.466], [1.335, 5.054, 9.349], [8.63, 9.413, 4.31], [2.805, 12.524, 13.44], [13.62, 6.49, 12.419], [7.787, 9.267, 6.475], [3.917, 11.444, 6.839], [11.809, 11.717, 0.625], [14.464, 10.359, 12.139]]}}, "structure_relaxed_by_dft": {"cubic_cell_side_angstrom": 14.495, "positions_angstrom": {"As": [[1.433, 3.289, 14.326], [8.629, 4.875, 0.32], [4.652, 9.831, 13.988], [12.494, 10.731, 5.679], [5.776, 6.171, 7.24], [9.973, 7.971, 10.79], [11.829, 7.355, 13.66], [13.405, 11.835, 10.572], [6.291, 14.162, 10.788], [7.149, 13.427, 5.871], [11.316, 2.915, 8.384], [2.994, 2.018, 8.884], [4.851, 3.671, 12.653], [1.45, 2.123, 3.463], [2.213, 10.825, 11.662], [3.642, 4.52, 4.904]], "Se": [[6.319, 12.119, 1.362], [4.547, 4.696, 10.488], [4.394, 7.16, 3.135], [14.458, 14.125, 13.066], [0.318, 5.506, 5.249], [6.989, 12.573, 12.51], [2.018, 3.861, 7.661], [3.44, 2.125, 4.858], [6.027, 10.49, 12.014], [12.919, 12.655, 7.083], [10.81, 11.896, 4.344], [2.602, 1.758, 1.366], [12.173, 7.647, 4.34], [5.962, 3.322, 9.177], [11.015, 14.461, 10.923], [6.682, 6.662, 2.922], [3.555, 11.517, 3.563], [11.206, 9.34, 7.157], [14.257, 1.331, 6.985], [12.328, 2.556, 2.481], [8.019, 0.395, 7.591], [2.202, 6.988, 9.478], [1.094, 14.318, 4.252], [9.741, 2.756, 14.491], [12.359, 0.912, 12.849], [5.988, 4.58, 5.383], [12.749, 4.262, 0.916], [8.043, 1.789, 13.15], [5.681, 10.676, 3.212], [13.044, 6.449, 6.289], [7.983, 7.49, 12.072], [4.153, 13.192, 10.162], [8.754, 1.321, 3.189], [5.539, 7.583, 14.15], [6.76, 0.634, 4.174], [12.446, 9.669, 1.929], [2.258, 10.145, 2.116], [8.066, 5.159, 12.452], [3.567, 5.061, 2.53], [7.925, 13.245, 9.273], [10.572, 10.952, 8.803], [11.285, 5.12, 9.358], [1.83, 2.232, 10.98], [3.04, 4.972, 13.605], [4.784, 13.726, 6.335], [13.469, 2.224, 9.09], [6.56, 3.969, 1.206], [9.191, 3.516, 3.96], [0.051, 11.591, 8.412], [11.434, 0.151, 0.253], [8.103, 6.229, 7.749], [9.931, 7.115, 3.913], [0.965, 9.037, 6.497], [4.791, 11.218, 9.074], [11.852, 14.0, 4.04], [8.513, 12.671, 1.705], [1.624, 0.253, 7.84], [1.212, 11.703, 0.739], [13.868, 13.582, 2.842], [2.103, 7.276, 5.71], [9.564, 11.128, 0.107], [11.978, 4.509, 11.575], [11.485, 3.416, 4.503], [0.482, 4.899, 1.357], [3.609, 1.555, 12.341], [0.434, 13.691, 10.841], [7.315, 8.074, 1.097], [8.078, 4.304, 9.237], [10.002, 1.908, 10.275], [0.759, 8.683, 8.979], [13.633, 8.28, 0.465], [11.204, 9.335, 12.378], [6.419, 1.686, 0.317], [2.873, 8.775, 12.761], [8.773, 9.804, 9.747], [5.725, 8.434, 6.335], [0.765, 5.085, 9.17], [8.851, 9.19, 4.229], [2.69, 12.384, 13.543], [13.42, 6.235, 12.184], [7.978, 9.165, 6.41], [3.989, 11.607, 6.862], [11.776, 11.578, 0.638], [14.418, 10.213, 12.025]]}}, "run_times": ["melt and quench on a learned NEP in LAMMPS, and an anneal on PET-MAD-S 1.6, 6 runs (100 atoms): 691 to 1,151 s each on 4 vCPUs (AMD EPYC, Intel Xeon).", "r²SCAN+rVV10 relaxation in VASP, 6 runs (100 atoms): 718 to 1,478 s each on 16 vCPUs (AMD EPYC, Intel Xeon).", "r²SCAN response to a field in VASP, with no result, 2 runs: 77 to 5,073 s each on 16 vCPUs (AMD EPYC).", "r²SCAN+rVV10 elastic constants in VASP, 6 runs (100 atoms): 667 to 1,544 s each on 16 vCPUs (AMD EPYC).", "HSE06 levels in VASP, 4 runs (100 atoms): 198 to 293 s each on 16 vCPUs (AMD EPYC).", "r²SCAN optical spectrum in VASP, 4 runs (100 atoms): 544 to 752 s each on 16 vCPUs (AMD EPYC).", "r²SCAN response to a field in VASP, 2 runs (100 atoms): 1,274 to 1,619 s each on 16 vCPUs (AMD EPYC, Intel Xeon).", "r²SCAN+rVV10 force constants in VASP, 2 runs (100 atoms): 526 to 732 s each on 16 vCPUs (AMD EPYC, Intel Xeon)."]}